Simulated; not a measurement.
{"formula": "CuNi3O4", "space_group": "Cmmm", "property": "magnetic ordering temperature, exchange couplings and magnons", "method": {"name": "r²SCAN linear response, with a classical Monte Carlo", "program": "The DFT code and UppASD 6.0.2"}, "notes": ["These values belong to the calculated collinear order, which may well not be the real one, and another order would have others.", "The spins are turned slightly, with all the electrons free to relax, and the energy is mapped on E = −Σ J e·e over pairs of unit vectors, so a positive J favours parallel spins.", "The response leaves out the U with which the crystal was relaxed.", "The model leaves out anisotropy, which can hold a collinear order against a small gain.", "The Curie–Weiss temperature is much rougher than an ordering temperature, and can have the wrong sign where couplings compete.", "A coupling's neighbours are the number of such pairs that an atom of its first site has, on average.", "An element's sites are numbered as they come in the structure.", "The remaining notes are on the crystal's structure and ground state.", "In our tests on ten oxides and oxychlorides of divalent Cu, the gap in r²SCAN with a U missed measured ones by 0.4 eV on average, and was from 1.0 too narrow to 0.4 too wide.", "r²SCAN+U can choose the wrong magnetic order, or give one to a crystal that really has none.", "Where Cu is beyond divalent, the gap and the moments can be false: r²SCAN with a U gave both to LaCuO₃, whose films are paramagnetic metals (Wang et al., arXiv:2504.07369, 2025)."], "caution": "Some of these results are doubtful; see the notes after them.", "values": {"neel_temperature_K": null, "mean_field_temperature_K": null, "curie_weiss_temperature_K": -358, "model_keeps_the_order": false, "magnon_bandwidth_meV": null, "mean_spins_with_what_they_induce_μB": {"Cu": 0.78, "Ni1": 1.78, "Ni2": 1.87}, "chief_couplings": [{"pair": "Cu–Cu", "distance_Å": 2.9, "neighbours": 2, "spins": "opposed", "J_meV": 2.8}, {"pair": "Ni1–Ni1", "distance_Å": 2.9, "neighbours": 2, "spins": "opposed", "J_meV": 1.0}, {"pair": "Ni1–Ni1", "distance_Å": 5.81, "neighbours": 2, "spins": "parallel", "J_meV": 2.9}, {"pair": "Ni2–Ni2", "distance_Å": 2.91, "neighbours": 4, "spins": "half opposed", "J_meV": 2.4}, {"pair": "Ni2–Ni2", "distance_Å": 4.12, "neighbours": 4, "spins": "opposed", "J_meV": -22.5}, {"pair": "Ni2–Ni2", "distance_Å": 4.38, "neighbours": 2, "spins": "opposed", "J_meV": -21.6}, {"pair": "Cu–Ni1", "distance_Å": 2.92, "neighbours": 2, "spins": "parallel", "J_meV": 2.4}, {"pair": "Cu–Ni1", "distance_Å": 4.12, "neighbours": 4, "spins": "opposed", "J_meV": -31.0}, {"pair": "Cu–Ni2", "distance_Å": 3.01, "neighbours": 8, "spins": "half opposed", "J_meV": 1.9}, {"pair": "Ni1–Ni2", "distance_Å": 3.01, "neighbours": 8, "spins": "half opposed", "J_meV": 2.7}]}, "structure": {"cell": {"a": 5.833, "b": 8.761, "c": 2.904}, "sites": [["Cu", "2a", 0, 0, 0], ["Ni", "2b", 0.5, 0, 0], ["Ni", "4f", 0.25, 0.25, 0.5], ["O", "4h", 0.2368, 0, 0.5], ["O", "4i", 0, 0.2706, 0]], "relaxed_in": "r²SCAN+U (U = 3 eV on Cu and 2.4 eV on Ni)", "starting_structure": "a calculated one from the Materials Project"}, "ground_state": {"method": "r²SCAN+U", "program": "dft", "energy_above_hull_meV_per_atom": 35, "magnetic_order": "antiferromagnetic", "kind_of_order_is_decided_in_this_method": false}, "notes_on_the_results": {"notes": ["In this calculation it is an insulator, with a gap of 0.33 eV. That is judged on a k-mesh, between whose points so narrow a gap may close.", "All of one atom's couplings add up to: Cu +121, Ni1 +133, Ni2 +131 meV. In such a sum each counts as positive where it favours this order. The model fades them out between 7 and 14 Å, and each sum is of the faded ones, though the chief couplings are given whole. In the model, parallel spins lie 115 meV per spin above this order, with the structure held.", "Cooled in UppASD, the model ends in a spiral or canted state, 2.4 meV per spin below this order. That gain is 3.6% of the cooled state's energy. In that state the Ni1–Ni2 pairs at 3.01 Å that are opposed in this order have a mean cosine of 0.00, and the Ni1–Ni2 pairs at 3.01 Å that are parallel in this order have a mean cosine of 0.00.", "In a classical Monte Carlo (UppASD) the cooled state orders at 355 K, against 532 K in mean field. Since that state isn't the collinear order that was calculated, neither of its temperatures is given as a value.", "The response is on a k-mesh of 216 points, with a smearing of 0.05 eV.", "With the same couplings, quantum spins that all had one S would have mean-field and Curie–Weiss temperatures (S + 1)/S times as large as these classical ones. But the model's moments differ in size, and if the real spins do too, no such factor holds.", "For Cr, Mn, Fe and Ni, r²SCAN's couplings are usually too strong (judging by Alaei et al., arXiv:2504.15764). Classical spins order too low, which partly hides that in the temperature.", "On Cu, r²SCAN's magnons are probably too high, as Sr₂CuO₂Cl₂'s are by nearly half.", "The remaining notes are on the crystal's structure and ground state.", "Another structure of this formula, one from the Materials Project in space group C2/m, lies 18 meV per atom below the crystal.", "The magnetic order is undecided, since the lowest states are too close to rank with confidence."]}, "run_times": {"this_property": ["r²SCAN single point (16 atoms, 120 k-points, spin-polarised, light settings): 11 s on 16 vCPUs (AMD EPYC).", "r²SCAN single point with exchange couplings (16 atoms, 6×6×6 k-mesh, spin-polarised): 8.9 min on 16 vCPUs (Intel Xeon).", "UppASD, classical Heisenberg Monte Carlo temperature scan with the model's ground state (8 spins and 2,520 couplings per cell, supercells of some thousands of spins): 4.8 min on 2 vCPUs (AMD EPYC).", "Together these used 2.6 vCPU-hours."]}}